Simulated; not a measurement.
{"formula": "FeNi2InN", "space_group": "P4/mmm", "property": "magnetocrystalline anisotropy and orbital moments", "method": {"name": "r²SCAN with spin–orbit coupling, in the projected form, by second variation, summed by tetrahedra", "program": "dft", "known_error": "On 20 ferromagnetic metals in our tests, given their measured structures and orders, it had the measured easy direction for 16 and the anisotropy constant within a factor of two for 10, but another order can reverse its sign. r²SCAN has no unique form for spins that can tilt. On 60 random magnets with small cells, in the DFT code but with smearing, older PAW data and coarser k-meshes, the spin–orbit part in its multicollinear form, which we trust less, differed from the projected form's by a median of 21%, and had the other sign for 6. In the projected form, second variation came within 10% of self-consistent runs for 56 of the 58 of those that had both."}, "notes": ["The anisotropy is for 0 K, and includes the dipolar energy. We haven't tested the orbital moments against measurements.", "The remaining notes are on the crystal's structure and ground state.", "r²SCAN can give a metal moments that are too large, or that the real one lacks, and can choose the wrong order."], "values": {"anisotropy_constant_MJ_per_m3": -0.62, "anisotropy_energy_meV_per_magnetic_atom": -0.22, "easy_plane_at_right_angles_to": "c", "direction_is_clear_of_the_k_point_error": true, "field_that_turns_it_out_of_the_plane_T": 3.4, "spin_magnetisation_T": 0.46, "orbital_moments_μB": {"spins along c": {"Fe": 0.057, "Ni": 0.009, "In": -0.002, "N": -0.001}, "spins along a": {"Fe": 0.016, "Ni": 0.009, "In": -0.001, "N": 0.004}}}, "structure": {"cell": {"a": 3.877, "c": 3.838}, "sites": [["Fe", "1a", 0, 0, 0], ["Ni", "2e", 0, 0.5, 0.5], ["In", "1c", 0.5, 0.5, 0], ["N", "1b", 0, 0, 0.5]], "relaxed_in": "r²SCAN", "starting_structure": "a calculated one from the Alexandria database"}, "ground_state": {"method": "r²SCAN", "program": "dft", "energy_above_hull_meV_per_atom": 49, "magnetic_order": "ferromagnetic"}, "notes_on_the_results": {"notes": ["Spin–orbit coupling is added to the collinear state by second variation. In r²SCAN the spin moments within atomic spheres are Fe 2.22, In −0.05, N 0.05 μB.", "The spins lie in the plane at right angles to c. Along c they cost 0.223 meV per magnetic atom more, so K = −0.62 MJ/m³, to within about 0.03 from the k-points and how they are summed.", "In meV per magnetic atom, the energy along a less that along c is made of −0.236 from spin–orbit coupling in second variation with smearing, +0.001 from removing the smearing and +0.012 from the dipolar fields between the atoms (without a sample's shape). Half the change in each element's spin–orbit energy is Fe −0.044, Ni −0.200, In +0.013, N −0.001. That splits what two elements cause together equally between them, and would add up to the first part if second order were exact.", "Orbital moments are means over a site's atoms, projected on orthogonalised (Löwdin) atomic orbitals, in second variation, and positive where parallel to the atom's spin.", "As a magnet it has no easy axis, and so no magnetic hardness.", "The dipolar part is summed over the spin density of the run without spin–orbit coupling. It leaves out each atom's field on itself, taking an atom to be all the points that lie nearest to it. With touching spheres as the atoms, it would be +0.005 meV per magnetic atom, in place of +0.012.", "In its projected form, r²SCAN sees the spin density only along the direction that is being tested, so a tilt of the spins away from that direction has no exchange field.", "The finest k-mesh has 5,488 points. The directions' energies are summed on it by tetrahedra, which have no smearing but converge more slowly with the k-mesh. The density, the spin and orbital moments and the elements' shares have a Gaussian smearing of 0.1 eV. The PAW data and the cutoff, of 561 eV, are the defaults of the DFT code."]}, "run_times": {"this_property": ["r²SCAN single point (5 atoms, 686 k-points, spin-polarised): 21 s on 4 vCPUs (Intel Xeon).", "NumPy and SciPy, dipolar sum over the spin density: 5 s on 4 vCPUs (Intel Xeon).", "r²SCAN single point with force-theorem magnetic anisotropy, continued from the converged state (5 atoms, 686 k-points, 5,488-point k-mesh for the non-self-consistent bands, spin-polarised): 3.3 min on 4 vCPUs (Intel Xeon).", "Together these used 15 vCPU-minutes."]}}